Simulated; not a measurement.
{"formula": "MoS2", "space_group": "P6_3/mmc", "property": "point defect", "of": {"defect": "interstitial Mo"}, "method": {"name": "HSE06 supercell at one k-point, with the atoms relaxed from where r²SCAN+rVV10 left them after a search in PBEsol, and corrected for its size, with r²SCAN+rVV10's changes of energy in a larger supercell of 114 atoms", "program": "VASP 6.6.1, with our DFT code for the band gap and the permittivities, and pydefect 0.10.1 for the correction", "known_error": "This sort of defect wasn't checked systematically, but donors' levels deeper than 0.1 eV were 0.3 eV from measured ones on average, and anion vacancies' 0.5 eV; those tests had no larger supercell and no relaxation in the hybrid."}, "notes": ["Charges from +5 to −4 were calculated, in a supercell of 54 atoms whose images lie 9.5 Å apart. There, at one mean-value k-point, away from Γ, VASP relaxed 31 defect structures with PBEsol, and then, with r²SCAN+rVV10, the best at each charge that the defect held. A relaxation stops, often at its first step in the second functional, once it is predicted to gain under 4 meV more in the first or 8 meV in the second, and that gain is counted. One that runs out of steps may have up to 50 meV left. The size correction (after Kumagai and Oba) uses a static permittivity of 5.8 to 14.8 by axis.", "Each charge's spin was chosen in PBEsol, at a k-point that splits degenerate levels, so a higher one may be the true one. Only the nearest neighbours are listed, so longer bonds may be left out."], "caution": "Some of these results are doubtful; see the notes after them.", "structure": {"cell": {"a": 3.173, "c": 12.435}, "sites": [["Mo", "2c", "1/3", "2/3", 0.25], ["S", "4f", "1/3", "2/3", 0.6249]], "relaxed_in": "r²SCAN+rVV10", "starting_structure": "a measured one from the Crystallography Open Database"}, "values": {"host_band_gap_eV": 1.45, "stable_charges": null, "transition_levels": [{"charges": "+3/+2", "above_valence_band_eV": 0.22, "below_conduction_band_eV": 1.24}, {"charges": "+2/+1", "above_valence_band_eV": 0.82, "below_conduction_band_eV": 0.63}, {"charges": "+1/-1", "above_valence_band_eV": null, "below_conduction_band_eV": null}], "capture_of_a_carrier": {"charge_before": 1, "captures": "hole", "zero_phonon_line_eV": 0.82, "relaxation_energy_eV": 0.05, "mean_phonon_energy_meV": null, "huang_rhys_factor": null, "classical_barrier_to_nonradiative_capture_eV": null, "emission_peak_if_radiative_eV": 0.77, "emission_width_at_300_K_eV": 0.12}}, "ground_state": {"method": "r²SCAN+rVV10", "program": "our DFT code", "energy_above_hull_meV_per_atom": 0, "magnetic_order": "none"}, "notes_on_the_results": {"notes": ["VASP then relaxed the perfect cell and nine of the defect's structures in HSE06, on the same lattice but without dispersion forces. The perfect cell's atoms moved by up to 0.02 Å, which gained 0.19 eV, and the defect's structures were given the same moves beforehand. The valence-band top is the perfect cell's highest level, moved by r²SCAN's step from its k-point to the true top. The gap of 1.45 eV is HSE06's by our DFT code on r²SCAN's structure, less the 0.02 eV by which relaxing narrowed it at the cell's k-point.", "At a charge of 0 it was run only without spin, between two states that have spin. So a lower state there may have been missed, and the level that skips it isn't settled.", "With r²SCAN+rVV10, VASP also relaxed the states that are stable or nearly so in a larger supercell, of 114 atoms whose images lie 13.8 Å apart, and corrected them likewise. That changed their energies by +0.46 eV at +3, +0.15 eV at +2, −0.07 eV at +1, −0.01 eV at 0, +0.05 eV at −1, +0.14 eV at −2, +0.38 eV at −3 and +0.73 eV at −4. HSE06 wasn't run in that cell, and its energies at those charges are given the same changes. A still larger cell might move a level by up to as much again, either way.", "As the Fermi level rises through the gap, the defect's charge seems to go from +3 to +2, then +1, then −1. (+3/+2) lies 0.22 eV above the valence-band top and 1.24 eV below the conduction-band bottom. (+2/+1) lies 0.82 eV above the valence-band top and 0.63 eV below the conduction-band bottom. (+1/−1) isn't settled, and came out 1.21 eV above the valence-band top and 0.25 eV below the conduction-band bottom. It takes more than one electron at once, but there the charge 0 lies 0.04 eV higher, so near that a negative U isn't shown.", "Counting from the valence-band top, the study from r²SCAN+rVV10's energies, in HSE06's gap of 1.47 eV on r²SCAN's structure, has (+3/+2) at 0.27 eV; (+2/+1) at 0.65 eV; (+1/−1) at 1.10 eV; (−1/−2) at 1.40 eV.", "At a charge of +3, with three unpaired electrons and 81% of the atoms' spin on one Mo, it has 6 S at 2.45 Å. At a charge of +2, with two unpaired electrons and 76% of the atoms' spin on one Mo, it has 6 S at 2.46 Å. At a charge of +1, with one unpaired electron and 62% of the atoms' spin on one Mo, it has 6 S at 2.44 Å. At a charge of −1, with one unpaired electron and 48% of the atoms' spin on one Mo, it has 4 S at 2.23 Å.", "The defect's own relaxation in HSE06 gained 0.02 eV at +4, 0.01 eV at +3, 0.01 eV at +2, 0.01 eV at +1, 0.02 eV at 0, 0.02 eV at −1, 0.02 eV at −2, 0.03 eV at −3 and 0.04 eV at −4.", "At a charge of +1 the defect can capture a hole from the valence-band top, which frees 0.82 eV. The atoms then move, by 1.1 amu^½ Å in mass-weighted distance, and give 0.05 eV to phonons, so the emission peaks at 0.77 eV. They relax too little within the cell for the phonons' energy to be told from noise, but by a classical estimate the band is 0.12 eV wide at half its height at 300 K. As it came, that energy is 32 meV, for a Huang–Rhys factor of 1.7, which is only for information. The two states' parabolas cross 2.8 eV up, which is the classical barrier to capture without light. Any error in HSE06's gap passes into these energies. With so little relaxation the barrier can't be told from noise either. In our one test, HSE06 put the emission of C in GaN 0.6 eV too low.", "Where Mo has a partly filled d or f shell, its levels are less sure, since its starting structures and spins are r²SCAN's, and a hybrid too can misplace such a shell. That near the valence-band top, and at so high a charge, (+3/+2) may not lie in the gap at all, given the error of the correction for the cell's size.", "The remaining notes are on the crystal's structure and ground state.", "At its size, the gap in r²SCAN+rVV10 is typically 20 to 40% too narrow, by our tests, and can be under half the real one."]}, "run_times": {"this_property": ["Our DFT code, r²SCAN single point, 2 runs (6 atoms): 4 s (98 k-points) and 9 s (432 k-points) on 4 vCPUs (Intel Xeon).", "Our DFT code, r²SCAN single point with band energies, 4 runs (6 atoms): from 7 s (98 k-points, bands at 8 k-points) to 11 s (98 k-points, bands at 79 k-points) on 4 vCPUs (Intel Xeon), summing to 34 s.", "Our DFT code, HSE06 single point with band energies (6 atoms, 243 k-points, bands at 4 k-points): 47 s on 16 vCPUs (Intel Xeon).", "Our DFT code, r²SCAN DFPT Γ-point phonons, permittivity and Born charges with their ground state (6 atoms, 243 k-points, 243-point k-mesh for the density and further k-points of its own for the field's response): 12 s on 16 vCPUs (Intel Xeon).", "pydefect, finite-size charge corrections, 52 runs: 2 to 4 s each on 4 vCPUs, summing to 2.2 min.", "Its runs, timed or not, include those on the perfect crystal, and the semilocal search for the defect's structures."]}}